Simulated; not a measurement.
{"film": "amorphous Ga₂O₃", "defect": "an oxygen vacancy", "method": "Plane-wave PAW DFT in VASP 6.6.1, with the potentials In_d, Ga_d_GW, Zn, O and H, at 450 eV, in a periodic amorphous cell of about 72 metal atoms, made self-consistent at the one k-point (¼, ¼, ¼). Each run begins with a rough one in PBEsol, which in a charged cell gives a BRMIX warning, as it starts from neutral atoms. Every run is a single point at a structure that r²SCAN relaxed in our DFT code, in a cell that a learned potential had quenched. A defect's structure is a minimum from a search about one site. It needn't be the lowest there, nor its charge the stable one. The cell has one defect for about 100 O, and a uniform background cancels any charge. Its O are matched to the perfect film's by the least movement, which also names any vacant site, and a distance from the defect is from the nearest of that site and its H. r²SCAN and LAK are meta-GGAs, and HSE06 is a screened hybrid. A shift is a core electron's binding energy, as XPS sees it, less its element's mean in the perfect cell. An initial-state shift has no hole, and is that of the depth of r²SCAN's 1s level, for the metals too. A shift with the hole comes from the cost in total energy of taking an electron from one atom's O 1s, In 3d, Ga 2p or Zn 2p shell and out of the cell, while the valence electrons relax, without spin, and the atoms and the other core electrons are held. That cost less the 1s level's depth is set against its mean over eight O, or two atoms of that metal, drawn at random from the perfect cell, and the difference is added to the initial-state shift. A defect's cell is aligned with the perfect one on the levels of the half of the atoms that lie furthest from the defect. The atoms described are any hydroxyl's O, the nearest metal to any H on metal and, where electrons are trapped, the nearby metal or pair of metals whose spheres gain most s electrons in r²SCAN. Beside an H, those must also match the metals that hold the electrons in our DFT code. If that leaves no O or no metal, the most changed one is added, which is that within 4 Å whose 1s level the defect moves most, up or down. In, Ga and Zn count as bonded to O within 2.65, 2.35 and 2.5 Å, and to H within 2.45, 2.2 and 2.25, and H to O within 1.3.", "film's_making": "The film is modelled by 8 cubic, periodic and stoichiometric cells of 180 atoms, with no surface and no hydrogen of their own. A learned potential cooled each from a melt, at 10 K/ps from 1,900 to 700 K, at no pressure. r²SCAN relaxed the cells to zero pressure, though a cube keeps a shear stress of about 1 GPa, and aged them: it put a vacancy (neutral, and +2) or a proton at each O, or a hydride beside each metal atom, relaxed, undid that and relaxed again, and kept any form that was over 0.04 eV lower with no O–O or metal–metal bond. A wider search can still find lower ones. A sputtered or ALD film isn't made so, and its structure may differ.", "known_errors": "An initial-state shift can have the wrong sign beside a defect: in our first 450 or so defects, r²SCAN's hole added 0.4 to 1.0 eV at a hydroxyl, and took 0.3 to 1.0 eV from a metal with trapped electrons, 0.2 ± 0.1 from a hydride's metal and 0.1 ± 0.2 from an O beside a vacancy. Beside a charged defect that was alone, with no free carriers, the shifts would be roughly 0.2 eV higher for each positive charge and lower for each negative one, which can be 100% of them, and that isn't added. The few drawn atoms leave the zero of the shifts with a hole unsure by about 0.04 eV, or 8% of a shift of 0.5 eV. In five defects' cells, a cutoff of 600 eV or four k-points moved r²SCAN's shifts by at most 0.01 eV, or 2% of their mean size. Between gases, such shifts were within about 5% of those of PySCF with all electrons, though each metal had only two or three gases. No larger cell was tried, and no second code has repeated a film.", "lab_check": "Against hydroxyls' measured O 1s shifts in eight crystalline hydroxides and oxyhydroxides, r²SCAN's were 14% (0.16 eV) off on average, mostly too small, which passes our bar of 25%. LAK's and HSE06's were 12% off. In amorphous InGaZnO₄, ZnGa₂O₄ and ZnAl₂O₄, seven separations of O 1s from a metal's line, less the same in that metal's own oxide, were 92% (0.23 eV) off in r²SCAN, which misses that bar, though the sources themselves scatter by 0.1 to 0.3 eV. The shifts of metal–metal bonds in GaSe and InSe had the right sign and were 33% too small, but are too few for a test. No shift at a vacancy or a hydride was checked.", "series": "XPS shifts: oxygen vacancies in amorphous Ga₂O₃", "cell": {"name": "cell 5, site 136", "atoms_with_no_defect": "Ga72 O108", "side_Å": 12.87, "film's_density_g/cm³": 5.26}, "charge": "+2", "metals_about_the_vacant_site_in_the_perfect_film": "Ga3", "atoms_within_4_Å_of_the_defect_or_described_below,_by_their_numbers_in_this_cell,_xyz_in_Å": "the vacant site: 0.00 0.00 0.00; Ga 55: 0.70 -1.77 0.26; O 88: -1.25 -1.76 0.09; O 84: -1.58 1.71 -0.10; Ga 58: -0.93 1.49 1.61; O 172: 1.59 -0.89 1.69; O 98: 1.84 -1.26 -1.10; O 150: 0.85 2.00 1.58; O 138: -0.03 1.25 -2.38; Ga 36: 2.25 0.82 1.35; O 104: -1.45 -0.06 2.50; Ga 16: -0.54 2.67 -1.32; O 100: 2.84 1.29 -0.37; Ga 17: -2.27 -1.51 1.68; Ga 23: -3.13 0.84 -0.80; O 135: -2.64 -0.30 -2.19; O 102: -0.04 -1.55 -3.11; Ga 47: -1.17 0.04 -3.31; O 127: 0.79 -3.59 0.46; O 178: -3.69 -0.06 0.72; Ga 68: 3.55 -0.24 -1.28; Ga 8: 1.63 -2.25 -2.66; Ga 70: -2.17 -3.00 -1.06; O 74: 0.76 3.76 -0.65", "atoms": [{"line": "O 1s of atom 88", "is": "the most changed O within 4 Å", "neighbours_(and_how_many_O_each_metal_has)": "Ga at 1.91 Å (5 O), Ga at 1.92 Å (4 O), Ga at 1.96 Å (4 O)", "from_the_defect_Å": 2.16, "in_the_perfect_film": "Ga at 1.81 Å (4 O), Ga at 1.83 Å (4 O)", "moved_from_there_Å": 0.38, "initial-state_shift_in_r²SCAN_eV": 0.88, "of_which_the_change_from_the_perfect_film_eV": 1.33, "shift_with_the_hole_eV": {"r²SCAN": 0.67, "LAK": 0.71, "HSE06": 0.7}}, {"line": "Ga 2p of atom 70", "is": "the most changed metal within 4 Å", "neighbours": "O at 1.81, 1.85, 1.91 and 1.92 Å; nearest metal Ga at 2.91 Å", "from_the_defect_Å": 3.85, "in_the_perfect_film": "O at 1.81, 1.81, 1.83 and 1.93 Å; nearest metal Ga at 2.86 Å", "moved_from_there_Å": 0.34, "initial-state_shift_in_r²SCAN_eV": 0.18, "of_which_the_change_from_the_perfect_film_eV": 0.71, "shift_with_the_hole_eV": {"r²SCAN": 0.17, "LAK": 0.17, "HSE06": 0.17}}], "other_atoms_within_4_Å": {"columns": "the atom (and its neighbours), its distance from the defect in Å, its initial-state shift in r²SCAN, and the change in that from the perfect film, in eV", "rows": ["Ga 55 (4 O) 1.92 0.67 0.53", "O 84 (Ga3) 2.33 0.78 0.52", "Ga 58 (4 O, was 5 O) 2.38 0.40 0.37", "O 172 (Ga3) 2.48 0.91 0.42", "O 98 (Ga3) 2.49 0.30 0.17", "O 150 (Ga3) 2.69 0.63 0.32", "O 138 (Ga3) 2.69 0.17 0.41", "Ga 36 (4 O) 2.75 0.45 0.19", "O 104 (Ga3) 2.89 0.27 0.26", "Ga 16 (4 O) 3.03 0.23 0.21", "O 100 (Ga3) 3.14 0.37 0.02", "Ga 17 (5 O, was 4 O) 3.20 0.51 0.45", "Ga 23 (4 O) 3.34 0.54 0.38", "O 135 (Ga3) 3.44 0.21 0.43", "O 102 (Ga3) 3.48 0.26 -0.42", "Ga 47 (5 O, was 4 O) 3.51 0.39 0.30", "O 127 (Ga4) 3.70 0.13 0.09", "O 178 (Ga3, was Ga2) 3.76 0.68 0.42", "Ga 68 (6 O, was 5 O) 3.78 0.38 0.02", "Ga 8 (4 O) 3.85 0.47 0.01", "O 74 (Ga3) 3.89 -0.02 0.11"]}, "initial-state_shifts_in_r²SCAN_of_the_cell's_107_O": {"mean_change_from_the_perfect_film_of_the_13_within_4_Å_eV": 0.31, "greatest_eV": {"here": 1.48, "at_the_same_sites_in_the_perfect_film": 1.3}, "number_over_+0.8_eV": {"here": 3, "at_the_same_sites_in_the_perfect_film": 1}}, "rough_addition_to_the_shifts_beside_the_defect_if_it_were_alone,_with_no_background_or_free_carriers,_as_a_point_charge_in_the_film's_calculated_static_permittivity_eV": 0.47, "mean_seconds_for_one_hole_on_16_vCPUs,_with_the_last_two_starting_from_r²SCAN's_orbitals": {"the start in PBEsol": 224, "r²SCAN": 306, "LAK": 290, "HSE06": 2038}, "run_times": ["r²SCAN ground state, with core levels and field gradients, in VASP, 2 runs (179 to 180 atoms): 496 to 764 s each on 16 vCPUs (AMD EPYC, Intel Xeon).", "single points with a core hole in r²SCAN, then LAK, then HSE06, in VASP, 2 runs (179 atoms): 2,681 to 3,041 s each on 16 vCPUs (Intel Xeon).", "LAK ground state, with core levels and field gradients, in VASP (179 atoms): 508 s on 16 vCPUs (Intel Xeon).", "HSE06 ground state, with core levels and field gradients, in VASP (179 atoms): 3,060 s on 16 vCPUs (Intel Xeon)."]}